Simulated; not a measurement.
{"formula": "La2PtCu5", "space_group": "Cmcm", "property": "plasma frequency and Fermi velocity", "method": {"name": "r²SCAN", "program": "The DFT code and BoltzTraP2 26.3.1", "known_error": "In our tests on 28 metals, its plasma frequencies missed the measured ones by 13% in the median and were mostly too high, most of all in the magnets Fe and FeSn, at 1.7 and 2.6 times the measured."}, "notes": ["BoltzTraP2 interpolated the bands from 918 irreducible k-points. The sums over the Fermi surface are at 300 K, without spin–orbit coupling. The plasma frequency is Drude's, unscreened. All electrons are taken to have one mean free path λ, which isn't calculated. Correlations that make electrons heavier are left out."], "structure": {"cell": {"a": 4.165, "b": 15.731, "c": 8.978}, "sites": [["La", "4a", 0, 0, 0], ["La", "4c", 0, 0.2017, 0.25], ["Pt", "4c", 0, 0.5611, 0.25], ["Cu", "4c", 0, 0.3955, 0.25], ["Cu", "8f", 0, 0.1771, 0.6173], ["Cu", "8f", 0, 0.3378, 0.5119]], "relaxed_in": "r²SCAN", "starting_structure": "a calculated one from the Alexandria database"}, "values": {"plasma_frequency_eV": 3.45, "rms_fermi_velocity_1e5_m_per_s": 4.09, "resistivity_times_mean_free_path_1e-16_ohm_m2": 18.1, "lowest_plasma_frequency_eV": 2.34, "highest_plasma_frequency_eV": 3.95, "resistivity_times_mean_free_path_along_best_axis_1e-16_ohm_m2": 14.5, "resistivity_times_mean_free_path_along_worst_axis_1e-16_ohm_m2": 35.4}, "ground_state": {"method": "r²SCAN", "program": "dft", "energy_above_hull_meV_per_atom": 59, "magnetic_order": "none"}, "notes_on_the_results": {"notes": ["The plasma frequency is 3.95 eV along a, 3.82 along c and 2.34 along b, with a root mean square of 3.45. On their own k-mesh, these sums have 0.50 states per eV and atom at the Fermi level.", "The resistivity times λ is 14.5 × 10⁻¹⁶ Ω m² along a, 14.6 along c and 35.4 along b, with a harmonic mean of 18.1."]}, "run_times": {"this_property": ["r²SCAN single point with band energies, 8 runs (16 atoms, 192 k-points): from 24 s (bands at 64 k-points) to 1.7 min (bands at 320 k-points) on 16 vCPUs, summing to 8.5 min.", "BoltzTraP2, band interpolation and Boltzmann transport, 4 runs (16 atoms, 8 bands): from 4 s (64 irreducible k-points) to 7 s (918 irreducible k-points) on 4 vCPUs (AMD EPYC), summing to 20 s.", "Together these used 2.3 vCPU-hours."]}}